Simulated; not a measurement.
{"formula": "BeSnAs2", "space_group": "I-42d", "property": "spin–orbit splittings at the band edges", "method": {"name": "r²SCAN with spin–orbit coupling", "program": "dft", "known_error": "In our tests on 11 semiconductors with no atom heavier than tellurium, r²SCAN's split-off energies were typically 5% under the measured ones (in Carrier and Wei, arXiv:cond-mat/0403409), while its gaps are usually too narrow, and its spin splittings have had only one test against measurement (Sakano et al., arXiv:1205.3005)."}, "notes": ["The bands, and so the gap, were made self-consistent with spin–orbit coupling, with no atom moved.", "Coordinates of k are in the reciprocal axes of the conventional cell.", "The remaining notes are on the crystal's structure and ground state.", "With spin–orbit coupling a gap in r²SCAN is usually too narrow, so it needn't be nearer the real one than the gap without."], "structure": {"cell": {"a": 5.613, "c": 11.293}, "sites": [["Be", "4a", 0, 0, 0], ["Sn", "4b", 0, 0, 0.5], ["As", "8d", 0.1974, 0.25, 0.125]], "relaxed_in": "r²SCAN", "starting_structure": "a calculated one from the Materials Project"}, "values": {"r²SCAN_gap_without_the_coupling_eV": 0.99, "r²SCAN_gap_with_the_coupling_eV": 0.88, "valence_top_at": "Γ", "conduction_bottom_at": "near k = (0, 0, 0.73)", "valence_split_off_energy_eV": 0.33, "valence_spin_splitting_meV": 1, "valence_spin_splitting_coefficient_α_eV_Å": 0.11, "conduction_spin_splitting_meV": 1}, "ground_state": {"method": "r²SCAN", "program": "dft", "energy_above_hull_meV_per_atom": 0, "magnetic_order": "none"}, "notes_on_the_results": {"notes": ["Without the coupling, the valence edge at Γ has three levels within 109 meV. With it, the second pair of levels there lies 69 meV lower than the first, and the third 373 meV lower. That fits one threefold level which the crystal field has split, with a split-off energy of 325 meV, though the levels' orbitals weren't examined.", "Without the coupling, the conduction edge isn't a threefold level that lies clear of the other bands, so it gets no split-off energy.", "Spins at the valence edge: the band's two branches lie within 1 meV of each other. Near Γ they part by 2αk, with a linear coefficient α of 0.11 eV Å across [0 0 1] and next to nothing along it. The two branches carry next to no spin.", "Spins at the conduction edge: the band's two branches lie within 1 meV of each other. The edge lies 0.152 Å⁻¹ from the zone-boundary point k = (0, 0, 1), where time reversal makes them meet, and 118 meV lower than the band there. That is more than the splitting, so the edge has been moved by something else, and no Rashba coefficient describes it.", "The remaining notes are on the crystal's structure and ground state.", "At its size, the gap in r²SCAN is typically 20 to 40% too narrow, by our tests, and can be under half the real one."]}, "run_times": {"this_property": ["r²SCAN+SOC single point with band energies (8 atoms, 75 k-points, with a search for the band edges): 65 s on 16 vCPUs (AMD EPYC)."]}}